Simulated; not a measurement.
{"formula": "BaMoOF4", "space_group": "Pbcm", "property": "a calculation that gave no result", "of": {"calculation": "magnetocrystalline anisotropy", "settings": {"functional": "r2SCAN", "self-consistent": false}}, "method": {"name": "magnetocrystalline anisotropy, for the crystal as relaxed in r²SCAN+U (U = 2.7 eV on Mo)", "program": "dft"}, "notes": ["The remaining notes are on the crystal's structure and ground state.", "The gap in r²SCAN+U may be too narrow, but a U on Mo or W can also open a gap in a crystal that is really a metal.", "r²SCAN+U can choose the wrong magnetic order, or give one to a crystal that really has none."], "caution": "The crystal's structure or ground state is in some doubt; see the notes after the results.", "structure": {"cell": {"a": 5.198, "b": 14.048, "c": 5.72}, "sites": [["Ba", "4d", 0.2401, 0.0917, 0.25], ["Mo", "4d", 0.1889, 0.8246, 0.25], ["O", "4c", 0.9493, 0.25, 0], ["F", "4d", 0.1135, 0.4181, 0.25], ["F", "4d", 0.4817, 0.2509, 0.25], ["F", "8e", 0.3329, 0.5796, 0.5173]], "relaxed_in": "r²SCAN+U (U = 2.7 eV on Mo)", "starting_structure": "a guess, made by putting other elements into another crystal's structure, and relaxing or resizing it with learned potentials"}, "ground_state": {"method": "r²SCAN+U", "program": "dft", "energy_above_hull_meV_per_atom": 0, "magnetic_order": "ferromagnetic", "kind_of_order_is_decided_in_this_method": false}, "notes_on_the_results": {"notes": ["The anisotropy is not settled, since the spins' response to spin–orbit coupling could not be solved in second variation. Self-consistent runs, which don't need that response, weren't made.", "The remaining notes are on the crystal's structure and ground state.", "The magnetic order is undecided, since the lowest states are too close to rank with confidence."]}, "run_times": {"this_calculation": ["r²SCAN single point with force-theorem magnetic anisotropy, stopped by an error (28 atoms, 30 k-points, spin-polarised): 58 s on 16 vCPUs (AMD EPYC).", "r²SCAN single point (28 atoms, 30 k-points, spin-polarised): 65 s on 4 vCPUs (AMD EPYC).", "r²SCAN single point (28 atoms, 36 k-points, spin-polarised): 40 s on 16 vCPUs (AMD EPYC).", "pymatgen, Ewald sums of magnetic dipoles: 1 s on 4 vCPUs (AMD EPYC).", "Together these used 31 vCPU-minutes."]}}